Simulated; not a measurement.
{"formula": "HfP2Se6", "space_group": "Fdd2", "property": "band gap under pressure", "method": {"name": "r²SCAN+rVV10, from cells of slightly less and more volume with the shape and atoms relaxed, at 0 K", "program": "dft", "known_error": "In our tests of r²SCAN on nine mostly stiff crystals without moments, the gap's dE/d ln V was on average 1.0 eV from the measured one and its dE/dP 7 meV per GPa, though a soft crystal's error per GPa can be many times that."}, "notes": ["The slopes leave out spin–orbit coupling, which can change them.", "The remaining notes are on the crystal's structure and ground state.", "The gap in r²SCAN+rVV10 is typically 20 to 30% too narrow, by our tests."], "caution": "Some of these results are doubtful; see the notes after them.", "structure": {"cell": {"a": 7.989, "b": 11.564, "c": 22.62}, "sites": [["Hf", "8a", 0, 0, 0], ["P", "16b", 0.1089, 0.0601, 0.1619], ["Se", "16b", 0.0023, 0.2337, 0.1708], ["Se", "16b", 0.0117, 0.23, 0.989], ["Se", "16b", 0.0061, 0.2707, 0.3298]], "relaxed_in": "r²SCAN+rVV10", "starting_structure": "a guess, made by putting other elements into another crystal's structure, and relaxing or resizing it with learned potentials"}, "values": {"gap_slope_with_pressure_meV_per_GPa": -245, "gap_slope_with_log_volume_eV": 3.09, "least_direct_gap_slope_with_log_volume_eV": 0.02, "hydrostatic_bulk_modulus_GPa": 12.6}, "ground_state": {"method": "r²SCAN+rVV10", "program": "dft", "energy_above_hull_meV_per_atom": 0, "band_gap_eV": 2.01, "band_gap_with_spin_orbit_eV": 2.0, "magnetic_order": "none"}, "notes_on_the_results": {"notes": ["With 2% less and more volume (steps of 0.02 in ln V), and the shape and atoms relaxed, the pressure changes by +0.27 and −0.24 GPa, which is a bulk modulus of 12.6 GPa. Each 1% of volume changes a by 0.49%, b by 0.34% and c by 0.17%.", "The r²SCAN+rVV10 gap changes by −62 meV when squeezed and by +62 meV when stretched, so dE/d ln V is 3.09 eV and dE/dP is −245.2 meV per GPa.", "The least direct gap changes by −1 meV when squeezed and by 0 meV when stretched, so its dE/d ln V is 0.02 eV and its dE/dP is −1.6 meV per GPa.", "Its elastic constants didn't settle whether the structure is mechanically stable, and these results are for it with its symmetry kept.", "A slope of under 1 eV in the volume is within the method's error, so even its sign is unsure."]}, "run_times": {"this_property": ["r²SCAN+rVV10 relaxation in a fixed cell, 8 runs (18 atoms, 96 k-points): from 11 s (1 step) to 1.8 min (5 steps) on 16 vCPUs, summing to 7.0 min.", "r²SCAN+rVV10 single point with band energies, 3 runs (18 atoms, 25 k-points, bands at 25 k-points): 18 to 35 s each on 16 vCPUs (Intel Xeon), summing to 77 s.", "Together these used 2.2 vCPU-hours."]}}